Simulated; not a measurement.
{"formula": "CsRa2Ni2F9", "space_group": "R3m", "property": "band gap", "method": {"name": "HSE06, without phonons or spin–orbit coupling, but for the values that name the coupling", "program": "dft", "known_error": "In our tests on 44 magnetic insulators of 3d metals, HSE06 missed the measured gap, mostly an edge of absorption, by 0.7 eV on average, and was usually too wide."}, "notes": ["Excitations within a partly filled d shell can absorb light far below this gap.", "That is with the moments along c, and is only an estimate, since a magnet's band edges may be other states in the two methods.", "Coordinates of k are in the reciprocal axes of the conventional cell.", "The remaining notes are on the crystal's structure and ground state.", "Nearly all the compounds of Ra from which the hull is built are copies of like elements' compounds, so a missing competing phase is likelier than usual.", "r²SCAN+U can choose the wrong magnetic order, or give one to a crystal that really has none."], "values": {"band_gap_eV": 6.37, "gap_type": "direct", "valence_top_at": "zone-boundary point k = (0.5, 0, 0.5)", "conduction_bottom_at": "zone-boundary point k = (0.5, 0, 0.5)", "least_direct_gap_eV": 6.37, "band_gap_with_spin_orbit_eV": 6.35, "sizes_of_the_largest_moments_within_atomic_spheres_μB": {"Ni": 1.74}}, "structure": {"cell": {"a": 5.913, "c": 21.69}, "sites": [["Cs", "3a", 0, 0, 0], ["Ra", "3a", 0, 0, 0.2151], ["Ra", "3a", 0, 0, 0.4209], ["Ni", "3a", 0, 0, 0.6047], ["Ni", "3a", 0, 0, 0.8264], ["F", "9b", 0.1611, 0.8389, 0.5448], ["F", "9b", 0.167, 0.833, 0.317], ["F", "9b", 0.1639, 0.8361, 0.7796]], "relaxed_in": "r²SCAN+U (U = 2.4 eV on Ni)", "starting_structure": "a guess, made by putting other elements into another crystal's structure, with its cell estimated from like compounds, by learned potentials and a fit to DFT's volumes"}, "ground_state": {"method": "r²SCAN+U", "program": "dft", "energy_above_hull_meV_per_atom": 5, "band_gap_eV": 5.2, "band_gap_with_spin_orbit_eV": 5.18, "magnetic_order": "ferrimagnetic"}, "notes_on_the_results": {"notes": ["Both edges belong to the spin of the negative moments.", "The gap with spin–orbit coupling is HSE06's, less the 0.02 eV that the coupling takes from the gap in r²SCAN+U on this structure.", "The remaining notes are on the crystal's structure and ground state.", "Its opposed Ni moments are equal, as in an antiferromagnet, and it counts as ferrimagnetic only because no symmetry relates their sites."]}, "run_times": {"this_property": ["HSE06 single point with band energies (14 atoms, 25 k-points, bands at 4 k-points, spin-polarised): 48 s on 32 vCPUs (Intel Xeon)."]}}